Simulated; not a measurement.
{"formula": "ScZrNiPt", "space_group": "F-43m", "property": "plasma frequency and Fermi velocity", "method": {"name": "r²SCAN", "program": "The DFT code and BoltzTraP2 26.3.1", "known_error": "In our tests on 28 metals, its plasma frequencies missed the measured ones by 13% in the median and were mostly too high, most of all in the magnets Fe and FeSn, at 1.7 and 2.6 times the measured."}, "notes": ["BoltzTraP2 interpolated the bands from 256 irreducible k-points. The sums over the Fermi surface are at 300 K, without spin–orbit coupling. The plasma frequency is Drude's, unscreened. All electrons are taken to have one mean free path λ, which isn't calculated. Correlations that make electrons heavier are left out."], "values": {"plasma_frequency_eV": 5.07, "rms_fermi_velocity_1e5_m_per_s": 4.7, "resistivity_times_mean_free_path_1e-16_ohm_m2": 9.27}, "structure": {"cell": {"a": 6.506}, "sites": [["Sc", "4a", 0, 0, 0], ["Zr", "4b", 0.5, 0.5, 0.5], ["Ni", "4c", 0.25, 0.25, 0.25], ["Pt", "4d", 0.75, 0.75, 0.75]], "relaxed_in": "r²SCAN", "starting_structure": "a calculated one from the Alexandria database"}, "ground_state": {"method": "r²SCAN", "program": "dft", "energy_above_hull_meV_per_atom": 107, "magnetic_order": "none"}, "notes_on_the_results": {"notes": ["On their own k-mesh, these sums have 0.77 states per eV and atom at the Fermi level."]}, "run_times": {"this_property": ["r²SCAN single point with band energies, 5 runs (4 atoms, 9×9×9 k-mesh): from 11 s (bands at 45 k-points) to 32 s (bands at 320 k-points) on 4 vCPUs (Intel Xeon), summing to 1.7 min.", "BoltzTraP2, band interpolation and Boltzmann transport, 3 runs (4 atoms, 4 bands): from 5 s (104 irreducible k-points) to 8 s (256 irreducible k-points) on 4 vCPUs (AMD EPYC), summing to 19 s.", "Together these used 8.1 vCPU-minutes."]}}